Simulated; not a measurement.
{"formula": "Ca3Pd2Ag2", "space_group": "Cmmm", "property": "relaxed structure and formation energy", "method": {"name": "r²SCAN", "program": "dft", "known_error": "On alloys and other crystals with few anions or none in our tests, it missed measured formation enthalpies by 0.05 eV per atom and volumes by 1.5% on average. Its competing phases and elements may have used any of our builds. Put on one zero, their energies agreed within 0.13 meV per atom in nine of ten, but about one magnetic run in fifty ended in another state."}, "notes": ["A learned potential took the relaxation's first steps, and DFT finished it. No distortion of lower symmetry was looked for, except any that an order of spins or orbitals brings, so the crystal may be unstable against one.", "The hull is built from a list of measured and predicted phases of these elements, in the same method. Most of those were relaxed by a learned potential and then loosely by DFT, which in a few left the potential's cell as it was.", "In our tests the cohesive energies of 22 transition metals missed by 0.4 eV per atom on average, and a compound carries its elements' errors in proportion.", "The states at the Fermi level are averaged over about 0.1 eV.", "A label such as Ca1 counts that element's sites, in the structure's order.", "The formation energy is relative to fcc Ca, fcc Pd (ferromagnetic in r²SCAN, unlike the real metal; the moments lower that metal by about 10 meV per Pd atom) and fcc Ag.", "Our list of phases has no other structure of this formula, so none was compared."], "values": {"formation_energy_eV_per_atom": -0.453, "energy_above_hull_meV_per_atom": 71, "cohesive_energy_eV_per_atom": 3.34, "band_gap_eV": 0.0, "states_at_fermi_level_per_eV_per_atom": 0.42, "unenhanced_sommerfeld_coefficient_mJ_per_K2_per_mol_of_atoms": 1.0, "density_g_per_cm3": 5.61, "volume_Å3_per_atom": 23.21, "magnetic_order": "none", "dimensions_of_bonding": 3, "is_polar": false, "nearest_neighbours_Å": {"Pd–Pd": 2.73, "Pd–Ag": 2.75, "Ca–Pd": 2.89, "Ca–Ag": 3.19}, "neighbours": {"Ca1": "8 Ag at 3.19 Å and 2 Ca at 3.58 Å", "Ca2": "6 Pd (4 at 2.89 and 2 at 3.16 Å), 4 Ag at 3.48 Å and 1 Ca at 3.58 Å", "Pd": "2 Pd at 2.73 Å, 1 Ag at 2.75 Å and 6 Ca (4 at 2.89 and 2 at 3.16 Å)", "Ag": "1 Pd at 2.75 Å, 1 Ag at 3.04 Å and 8 Ca (4 at 3.19 and 4 at 3.48 Å)"}, "lowest_mixture_of_other_formulas": [{"formula": "Ca2Pd2Ag", "space_group": "Immm", "share_of_atoms": 0.476, "formation_energy_eV_per_atom": -0.609, "structure_is_from": "the Materials Project"}, {"formula": "Ca2PdAg", "space_group": "P2_1/m", "share_of_atoms": 0.381, "formation_energy_eV_per_atom": -0.508, "structure_is_from": "Alexandria"}, {"formula": "CaAg2", "space_group": "Imma", "share_of_atoms": 0.143, "formation_energy_eV_per_atom": -0.28, "structure_is_from": "the Materials Project"}], "energy_above_that_mixture_meV_per_atom": 71}, "structure": {"cell": {"a": 4.075, "b": 20.718, "c": 3.848}, "sites": [["Ca", "2a", 0, 0, 0], ["Ca", "4i", 0, 0.173, 0], ["Pd", "4j", 0, 0.2938, 0.5], ["Ag", "4j", 0, 0.4266, 0.5]], "relaxed_in": "r²SCAN", "before_relaxation": {"source": "a calculated one from the Alexandria database", "space_group": "Cmmm", "cell": {"a": 4.068, "b": 21.111, "c": 3.879}, "sites": [["Ca", "2a", 0, 0, 0], ["Ca", "4i", 0, 0.1727, 0], ["Pd", "4j", 0, 0.2936, 0.5], ["Ag", "4j", 0, 0.4259, 0.5]]}}, "notes_on_the_results": {"notes": ["No lower state came from starting with parallel spins."]}, "run_times": {"relaxation_and_ground_state": ["The learned potential PET-MAD, first guess at the structure, which DFT may not use (7 atoms): 15 s on 4 vCPUs (AMD EPYC).", "r²SCAN single point, 5 runs (7 atoms): from 9 s (60 k-points, spin-polarised) to 21 s (243 k-points, spin-polarised, light settings) on 4 vCPUs (AMD EPYC), summing to 81 s.", "r²SCAN relaxation (7 atoms, 270 k-points, 4 steps): 8 s on 16 vCPUs (AMD EPYC).", "r²SCAN single point with band energies (7 atoms, 288 k-points, bands at 239 k-points): 14 s on 16 vCPUs (AMD EPYC).", "Together these used 12 vCPU-minutes."]}}